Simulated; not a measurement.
{"formula": "Ta4FeGa", "space_group": "P4/mcc", "property": "plasma frequency and Fermi velocity", "method": {"name": "r²SCAN", "program": "The DFT code and BoltzTraP2 26.3.1", "known_error": "In our tests on 28 metals, its plasma frequencies missed the measured ones by 13% in the median and were mostly too high, most of all in the magnets Fe and FeSn, at 1.7 and 2.6 times the measured."}, "notes": ["BoltzTraP2 interpolated the bands from 936 irreducible k-points. The sums over the Fermi surface are at 300 K, without spin–orbit coupling. The plasma frequency is Drude's, unscreened. All electrons are taken to have one mean free path λ, which isn't calculated. Correlations that make electrons heavier are left out.", "These are the figures of the magnetic order that is given, and can change much with that order.", "The remaining notes are on the crystal's structure and ground state.", "r²SCAN puts the magnetic metals Cr, Fe and Co too low in energy beside many of their compounds, so one that has been made can seem unstable, most of all where that element is among its competing phases.", "r²SCAN can give a metal moments that are too large, or that the real one lacks, and can choose the wrong order."], "structure": {"cell": {"a": 6.273, "c": 4.993}, "sites": [["Ta", "8m", 0.1476, 0.3316, 0], ["Fe", "2a", 0, 0, 0.25], ["Ga", "2c", 0.5, 0.5, 0.25]], "relaxed_in": "r²SCAN", "starting_structure": "a calculated one, made by putting other elements into a structure from the Materials Project or the Crystallography Open Database and relaxing it with the learned potential PET-OMat"}, "values": {"plasma_frequency_eV": 1.59, "rms_fermi_velocity_1e5_m_per_s": 1.53, "resistivity_times_mean_free_path_1e-16_ohm_m2": 34.0, "lowest_plasma_frequency_eV": 1.55, "highest_plasma_frequency_eV": 1.67, "resistivity_times_mean_free_path_along_best_axis_1e-16_ohm_m2": 33.5, "resistivity_times_mean_free_path_along_worst_axis_1e-16_ohm_m2": 34.2}, "ground_state": {"method": "r²SCAN", "program": "dft", "energy_above_hull_meV_per_atom": 25, "magnetic_order": "antiferromagnetic"}, "notes_on_the_results": {"notes": ["The plasma frequency is 1.55 eV in the ab plane and 1.67 along c, with a root mean square of 1.59. On their own k-mesh, these sums have 0.68 states per eV and atom at the Fermi level.", "The resistivity times λ is 34.2 × 10⁻¹⁶ Ω m² in the ab plane and 33.5 along c, with a harmonic mean of 34.0."]}, "run_times": {"this_property": ["r²SCAN single point with band energies, 12 runs (24 atoms, 250 k-points, spin-polarised): from 57 s (bands at 30 k-points) to 3.2 min (bands at 320 k-points) on 16 vCPUs (AMD EPYC), summing to 26 min.", "BoltzTraP2, band interpolation and Boltzmann transport, 5 runs (24 atoms, 28 bands): from 4 s (30 irreducible k-points) to 18 s (936 irreducible k-points) on 4 vCPUs (AMD EPYC), summing to 40 s.", "Together these used 6.9 vCPU-hours."]}}